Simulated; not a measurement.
{"formula": "SrCa2Pt2", "space_group": "P4/mbm", "property": "Bader charges", "method": {"name": "r²SCAN, with Bader's analysis of the density", "program": "our DFT code", "known_error": "In our tests on over 100 crystals, our DFT code's and VASP's mean charges of an element differed by 0.01 e in the median, and by about 0.3 e at most, in perchlorates, where our DFT code's match a calculation with all the electrons."}, "notes": ["A Bader charge is not an oxidation state: in a salt it's usually smaller, and in an alloy it also counts how the atoms share the space.", "Our own script averages the atoms' charges, and gives any maximum of the density on a bond between two like atoms of a non-metal or metalloid to those atoms.", "Electrons between the atoms, as in an electride, count as an atom's unless the density has a maximum there.", "The values leave out spin–orbit coupling."], "structure": {"cell": {"a": 7.856, "c": 4.181}, "sites": [["Sr", "2a", 0, 0, 0], ["Ca", "4h", 0.1583, 0.6583, 0.5], ["Pt", "4g", 0.3753, 0.8753, 0]], "relaxed_in": "r²SCAN", "starting_structure": "a calculated one from the Alexandria database"}, "values": {"mean_charges_e": {"Sr": 0.93, "Ca": 1.33, "Pt": -1.8}, "mean_basin_volumes_Å3": {"Sr": 25.2, "Ca": 15.0, "Pt": 36.9}}, "ground_state": {"method": "r²SCAN", "program": "our DFT code", "energy_above_hull_meV_per_atom": 74, "magnetic_order": "none"}, "run_times": {"this_property": ["Our DFT code, r²SCAN single point with Bader charges (10 atoms, 350 k-points): 25 s on 4 vCPUs (Intel Xeon)."]}}